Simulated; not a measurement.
{"material": "amorphous SiO₂/largely crystalline HfO₂ with an oxide layer of 75% Ca and 25% Sr", "family": "dipole layers between amorphous silica and largely crystalline hafnia", "design": {"dopant": "Sr", "codopant": "Ca", "share": 75}, "added_cations_1e14_per_cm2": {"Ca": 5.44, "Sr": 1.81}, "method": "Learned potentials made this structure. NEP89 quenched the two films, and PET-MAD relaxed them, and then, with every mass set to 25 u, melted the middle of the stack at 5000 K, held it at 3200 K for 4.5 ps, cooled it to 1400 K in 9 ps and then to 100 K, and relaxed it. r²SCAN at 500 eV (PAW, Γ point, dipole correction) then relaxed it for up to 12 steps, towards 0.12 eV/Å. Atoms tagged 0 stayed where the potentials put them, and those tagged 2 moved as one body. The undoped stacks' and crystalline oxides' values were calculated beforehand in the DFT code, with the same PAW files. A threshold shift is the vacuum step of a blank, which is the same stack with a layer of HfO₂, less this stack's.", "check_against_measurements": "This method missed its check: for six elements, differences between mean shifts were 0.32 V off, where 0.25 was allowed and predicting no change gives 0.44. That supports a large change's direction, and not its size. The other quantities are unchecked. No measured shift was compared for Ca. Measured with Sr alone, in other stacks: the most negative of five caps of unknown dose (Kirsch et al., Applied Physics Letters, 2008), whose shifts were 0.25 to 0.6 V in size (Sivasubramani et al., VLSI Symposium 2007).", "limits": "There is no silicon channel, gate metal or fixed charge, and the layer was put at the interface by hand. The potentials have no explicit long-range electrostatics. PET-MAD's energies favour large dipoles more than r²SCAN's do, so it probably exaggerates differences between layers. The slab's free faces can set its gap. The melt's height is fixed by an assumed volume for each oxide, which the added thickness mostly repeats.", "note": "This is one small glass. Its step scatters from glass to glass by 0.6 to 1.2 V, depending on the layer, so only the mean of many is a prediction. A state's shares are as the DFT code divides it among the atoms, and another division would give other shares.", "zero_of_the_shifts": "The blank only adds HfO₂ to HfO₂, which should shift nothing, yet its vacuum step lies 0.26 ± 0.05 V from that of the stack with no layer, for an unknown cause. So the zero of these shifts is unsure by about that much, and those from the blank were mostly more negative than the measured ones.", "threshold_shift_of_all_cells_V": {"mean": -0.994, "standard_error": 0.088, "cells": 128, "mean_from_the_stack_with_no_layer": -0.729}, "r2SCAN": {"vacuum_step_hafnia_less_silica_eV": -0.574, "slab_gap_eV": 3.886, "highest_filled_state_shares": {"O": 0.94, "Si": 0.0, "Hf": 0.06, "Ca": 0.0, "Sr": 0.0}, "lowest_empty_state_shares": {"O": 0.51, "Si": 0.04, "Hf": 0.33, "Ca": 0.11, "Sr": 0.01}, "threshold_shift_V": 0.026, "largest_force_left_eV_per_angstrom": 0.165, "dopants": {"Ca": {"effective_coordination_number": 4.44, "oxygen_bond_angstrom": 2.346, "share_of_its_oxygens_on_Si": 0.43, "share_of_its_oxygens_on_Hf": 0.65}, "Sr": {"effective_coordination_number": 6.12, "oxygen_bond_angstrom": 2.566, "share_of_its_oxygens_on_Si": 0.54, "share_of_its_oxygens_on_Hf": 0.69}}, "Si_O_Si_bridges": 41, "oxygens_on_one_Si": 14, "O_O_bonds": 0}, "structure_from_the_learned_potentials": {"cell_angstrom": [10.5, 10.5, 29.0], "elements": "O O Si Si O O O O O Si O O O Si Si Si O O Si O Si O O Si O Si O Si O O O O O O O Si Si O Si O Si Si Si O O O Si Si O Si O O O O Si O O Si O O O O O O Si O O O O O Si O Hf O O O O Hf Hf Hf O O O O O Hf O Hf O Hf O O O O Hf Hf O O Hf O O O Hf Hf Hf O O O O Hf O O Hf O O Hf Hf O O O O O O O O Hf O Hf O O O O Hf O O O Hf Hf O Hf O O Hf O O Ca O Ca Ca Ca O O O Ca O O Sr Sr O Ca", "tags": "0101110001010011111010110011101101100000001000010100000110111011010100112212122211112121211122221212111212221122211211221221111211121221222112121111111111111111", "positions_angstrom": [[4.548, 9.423, 6.441], [9.93, 3.488, 9.498], [1.286, 8.733, 9.05], [0.58, 2.425, 9.931], [5.47, 5.782, 19.081], [4.435, 2.121, 11.048], [8.358, 1.677, 8.611], [8.595, 7.397, 7.904], [8.01, 4.345, 7.716], [4.654, 5.877, 10.368], [7.079, 8.586, 5.951], [0.01, 1.41, 11.068], [4.397, 6.359, 8.828], [4.321, 5.8, 7.331], [4.538, 7.037, 15.184], [0.464, 10.427, 11.606], [6.932, 9.309, 12.399], [6.977, 3.437, 10.369], [7.65, 4.872, 10.86], [0.946, 1.65, 8.593], [9.283, 7.178, 9.367], [2.76, 8.645, 8.362], [6.354, 0.998, 10.019], [5.205, 5.514, 17.497], [8.089, 6.135, 5.725], [7.242, 4.876, 6.371], [4.252, 9.601, 12.906], [3.564, 2.894, 9.906], [5.516, 6.724, 16.444], [6.336, 0.711, 5.469], [4.053, 5.562, 14.628], [1.544, 5.109, 15.842], [6.229, 2.314, 7.508], [5.612, 7.712, 14.109], [2.625, 3.163, 14.601], [0.662, 1.818, 6.982], [0.393, 9.435, 6.375], [3.767, 2.085, 8.443], [6.037, 2.273, 5.911], [2.039, 2.406, 6.406], [8.977, 3.139, 8.18], [6.831, 1.205, 8.509], [8.373, 8.646, 11.972], [0.237, 0.528, 6.076], [6.647, 10.227, 7.888], [4.456, 2.57, 5.77], [3.451, 2.866, 7.025], [5.701, 9.323, 13.51], [1.895, 8.942, 5.933], [2.484, 4.823, 14.54], [9.952, 2.892, 6.897], [6.951, 3.549, 5.399], [3.434, 4.455, 7.307], [9.718, 8.455, 5.782], [8.378, 7.651, 6.317], [4.21, 4.33, 10.086], [2.021, 2.974, 10.43], [3.227, 8.516, 6.788], [8.516, 7.356, 12.893], [3.882, 6.742, 11.403], [9.583, 9.777, 12.209], [3.613, 6.975, 6.461], [6.45, 1.992, 12.607], [6.267, 5.802, 10.956], [6.135, 9.835, 6.39], [8.739, 5.755, 9.987], [0.512, 7.299, 9.226], [8.671, 8.307, 10.385], [0.296, 9.447, 7.988], [5.799, 5.492, 6.765], [6.126, 2.191, 11.08], [1.255, 9.522, 10.493], [1.519, 0.115, 22.071], [5.353, 8.869, 21.592], [6.516, 4.552, 17.292], [0.15, 0.118, 23.544], [8.921, 4.028, 18.261], [9.356, 1.864, 23.172], [1.518, 7.115, 22.07], [9.356, 8.863, 23.174], [3.318, 7.997, 15.477], [10.065, 3.226, 15.426], [8.497, 6.62, 17.919], [2.998, 2.087, 17.306], [5.399, 7.118, 23.55], [8.568, 7.63, 16.352], [8.21, 0.114, 23.6], [3.543, 5.131, 19.785], [2.63, 1.865, 21.788], [7.5, 5.271, 19.193], [2.674, 7.037, 19.827], [3.596, 5.322, 17.648], [0.151, 7.118, 23.545], [8.21, 3.615, 23.598], [4.103, 8.863, 23.175], [6.767, 7.115, 22.076], [1.874, 3.824, 19.948], [0.103, 5.37, 21.587], [0.174, 9.802, 14.554], [7.878, 1.865, 21.788], [9.267, 9.33, 19.064], [6.902, 0.234, 19.962], [1.354, 2.513, 16.204], [1.518, 3.615, 22.071], [3.328, 9.021, 19.598], [8.21, 7.114, 23.601], [5.399, 0.117, 23.549], [7.879, 5.366, 21.787], [10.27, 8.706, 16.456], [2.447, 1.967, 19.236], [7.881, 8.864, 21.788], [5.399, 3.617, 23.55], [4.102, 5.364, 23.176], [8.431, 5.827, 15.264], [7.471, 2.561, 15.421], [4.103, 1.864, 23.177], [5.631, 1.786, 19.341], [7.254, 7.168, 20.035], [0.104, 8.869, 21.588], [5.352, 5.37, 21.593], [2.148, 9.125, 17.963], [0.15, 3.616, 23.543], [2.958, 3.616, 23.598], [6.03, 1.192, 17.491], [3.998, 0.57, 19.453], [0.2, 10.183, 18.073], [6.979, 3.409, 19.953], [6.768, 0.114, 22.077], [1.529, 0.115, 19.918], [4.245, 3.236, 19.477], [7.327, 9.045, 16.967], [2.958, 0.114, 23.599], [8.47, 4.026, 16.331], [0.103, 1.87, 21.586], [2.632, 8.865, 21.784], [0.643, 1.832, 18.185], [9.355, 5.365, 23.173], [6.767, 3.615, 22.076], [5.352, 1.87, 21.592], [7.494, 0.638, 16.166], [1.843, 5.447, 13.219], [2.957, 7.114, 23.598], [7.233, 8.931, 19.077], [2.63, 5.365, 21.786], [8.284, 4.557, 12.326], [9.147, 2.131, 19.51], [8.855, 0.11, 14.654], [10.209, 5.94, 13.595], [2.648, 7.795, 12.835], [6.852, 5.928, 13.423], [5.918, 10.312, 14.797], [5.069, 8.789, 18.7], [8.979, 0.821, 17.443], [8.5, 2.184, 13.442], [1.25, 0.561, 15.744], [0.605, 8.007, 13.953], [3.785, 1.41, 13.283], [4.092, 10.271, 16.73], [1.351, 0.119, 12.94], [1.918, 6.996, 17.052]]}, "structure_after_r2SCAN": {"cell_angstrom": [10.5, 10.5, 29.0], "elements": "O O Si Si O O O O O Si O O O Si Si Si O O Si O Si O O Si O Si O Si O O O O O O O Si Si O Si O Si Si Si O O O Si Si O Si O O O O Si O O Si O O O O O O Si O O O O O Si O Hf O O O O Hf Hf Hf O O O O O Hf O Hf O Hf O O O O Hf Hf O O Hf O O O Hf Hf Hf O O O O Hf O O Hf O O Hf Hf O O O O O O O O Hf O Hf O O O O Hf O O O Hf Hf O Hf O O Hf O O Ca O Ca Ca Ca O O O Ca O O Sr Sr O Ca", "tags": "0101110001010011111010110011101101100000001000010100000110111011010100112212122211112121211122221212111212221122211211221221111211121221222112121111111111111111", "positions_angstrom": [[4.548, 9.423, 6.441], [9.931, 3.489, 9.495], [1.286, 8.733, 9.05], [0.614, 2.463, 9.917], [6.458, 5.918, 19.11], [4.434, 2.144, 11.02], [8.358, 1.677, 8.611], [8.595, 7.397, 7.904], [8.01, 4.345, 7.716], [4.672, 5.947, 10.383], [7.079, 8.586, 5.951], [0.167, 1.483, 11.134], [4.397, 6.359, 8.828], [4.321, 5.8, 7.331], [5.182, 7.118, 15.29], [0.619, 10.462, 11.596], [7.201, 9.428, 12.375], [6.965, 3.473, 10.38], [7.621, 4.923, 10.886], [0.946, 1.65, 8.593], [9.294, 7.178, 9.356], [2.76, 8.645, 8.362], [6.352, 1.024, 10.016], [6.125, 5.623, 17.546], [8.089, 6.135, 5.725], [7.242, 4.876, 6.371], [4.676, 9.76, 13.373], [3.592, 2.954, 9.89], [6.314, 6.79, 16.418], [6.336, 0.711, 5.469], [4.745, 5.653, 14.676], [2.475, 5.012, 16.202], [6.229, 2.314, 7.508], [6.134, 7.812, 14.138], [3.355, 3.342, 14.59], [0.662, 1.818, 6.982], [0.393, 9.435, 6.375], [3.767, 2.085, 8.443], [6.037, 2.273, 5.911], [2.039, 2.406, 6.406], [8.977, 3.139, 8.18], [6.831, 1.205, 8.509], [8.583, 8.694, 11.916], [0.237, 0.528, 6.076], [6.647, 10.227, 7.888], [4.456, 2.57, 5.77], [3.451, 2.866, 7.025], [6.214, 9.448, 13.683], [1.895, 8.942, 5.933], [3.182, 4.96, 14.732], [9.952, 2.892, 6.897], [6.951, 3.549, 5.399], [3.434, 4.455, 7.307], [9.718, 8.455, 5.782], [8.378, 7.651, 6.317], [4.232, 4.382, 10.147], [2.037, 3.092, 10.357], [3.227, 8.516, 6.788], [8.821, 7.392, 12.798], [3.873, 6.864, 11.363], [9.724, 9.858, 12.103], [3.613, 6.975, 6.461], [6.455, 1.969, 12.594], [6.272, 5.873, 10.913], [6.135, 9.835, 6.39], [8.744, 5.776, 10.003], [0.512, 7.299, 9.226], [8.733, 8.359, 10.321], [0.296, 9.447, 7.988], [5.799, 5.492, 6.765], [6.12, 2.22, 11.075], [1.33, 9.582, 10.43], [2.494, 0.233, 22.108], [6.328, 8.987, 21.629], [7.44, 4.692, 17.286], [1.125, 0.237, 23.581], [9.831, 4.076, 18.248], [10.33, 1.983, 23.208], [2.493, 7.233, 22.107], [10.33, 8.981, 23.211], [3.918, 7.98, 15.663], [10.962, 3.273, 15.588], [9.618, 6.643, 17.851], [3.926, 2.226, 17.392], [6.374, 7.236, 23.587], [9.677, 7.711, 16.316], [9.185, 0.233, 23.636], [4.565, 5.235, 19.88], [3.605, 1.983, 21.824], [8.491, 5.384, 19.168], [3.627, 7.144, 19.836], [4.536, 5.412, 17.768], [1.126, 7.236, 23.581], [9.185, 3.734, 23.635], [5.078, 8.982, 23.212], [7.742, 7.233, 22.113], [2.845, 3.952, 19.992], [1.078, 5.489, 21.624], [0.942, 10.034, 14.758], [8.853, 1.983, 21.824], [10.21, 9.421, 19.219], [7.861, 0.35, 19.998], [2.264, 2.739, 16.317], [2.493, 3.733, 22.107], [4.334, 9.143, 19.648], [9.185, 7.232, 23.638], [6.374, 0.235, 23.585], [8.854, 5.484, 21.824], [11.267, 8.955, 16.636], [3.382, 2.088, 19.307], [8.856, 8.982, 21.825], [6.374, 3.735, 23.587], [5.077, 5.483, 23.213], [9.308, 5.904, 15.214], [8.317, 2.622, 15.428], [5.078, 1.982, 23.214], [6.574, 1.888, 19.396], [8.272, 7.277, 20.026], [1.079, 8.988, 21.624], [6.327, 5.488, 21.63], [3.092, 9.247, 18.07], [1.125, 3.734, 23.579], [3.933, 3.734, 23.635], [6.905, 1.26, 17.543], [4.939, 0.681, 19.526], [1.139, 10.27, 18.283], [7.942, 3.541, 19.98], [7.743, 0.232, 22.113], [2.473, 0.23, 19.994], [5.213, 3.348, 19.544], [8.379, 9.046, 16.98], [3.933, 0.233, 23.636], [9.367, 4.093, 16.313], [1.078, 1.988, 21.622], [3.607, 8.984, 21.821], [1.571, 1.899, 18.252], [10.33, 5.483, 23.209], [7.742, 3.734, 22.113], [6.327, 1.988, 21.629], [8.373, 0.71, 16.274], [2.341, 5.711, 13.603], [3.932, 7.233, 23.634], [8.183, 9.043, 19.094], [3.605, 5.484, 21.822], [8.3, 4.548, 12.314], [10.05, 2.239, 19.548], [9.662, 0.277, 14.68], [10.682, 6.162, 13.342], [3.147, 7.892, 13.113], [7.421, 5.936, 13.784], [6.788, 10.34, 14.916], [6.042, 8.902, 18.713], [9.858, 0.885, 17.537], [8.563, 1.993, 13.274], [2.336, 0.822, 15.514], [0.878, 8.15, 14.148], [3.787, 1.433, 13.254], [4.857, 10.478, 16.683], [1.652, 0.08, 12.829], [2.775, 7.003, 17.458]]}, "run_times": ["melt and quench of 2 cells with the learned potential PET-MAD, 64 runs (160 atoms): 1,913 to 5,039 s each on 4 vCPUs (AMD EPYC, Intel Xeon).", "r²SCAN relaxation, 128 runs (160 atoms): 140 to 830 s each on 16 vCPUs (AMD EPYC, Intel Xeon).", "HSE06 single point, 4 runs (160 atoms): 437 to 638 s each on 16 vCPUs (AMD EPYC)."]}